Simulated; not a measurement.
{"formula": "CuZnAl", "space_group": "Pnma", "property": "relaxed structure and formation energy", "method": {"name": "r²SCAN", "program": "dft", "known_error": "On alloys and other crystals with few anions or none in our tests, it missed measured formation enthalpies by 0.05 eV per atom and volumes by 1.5% on average. Its competing phases and elements may have used any of our builds. Put on one zero, their energies agreed within 0.13 meV per atom in nine of ten, but about one magnetic run in fifty ended in another state."}, "notes": ["A learned potential took the relaxation's first steps, and DFT finished it. No distortion of lower symmetry was looked for, except any that an order of spins or orbitals brings, so the crystal may be unstable against one.", "The hull is built from a list of measured and predicted phases of these elements, in the same method. Most of those were relaxed by a learned potential and then loosely by DFT, which in a few left the potential's cell as it was.", "In our tests the cohesive energies of 22 transition metals missed by 0.4 eV per atom on average, and a compound carries its elements' errors in proportion.", "The states at the Fermi level are averaged over about 0.1 eV.", "The formation energy is relative to fcc Cu, hcp Zn and fcc Al.", "Our list of phases has no other structure of this formula, so none was compared."], "structure": {"cell": {"a": 7.924, "b": 3.753, "c": 6.026}, "sites": [["Cu", "4c", 0.109, 0.25, 0.0028], ["Zn", "4c", 0.375, 0.25, 0.2169], ["Al", "4c", 0.3743, 0.25, 0.7832]], "relaxed_in": "r²SCAN", "before_relaxation": {"source": "a calculated one from the Alexandria database", "space_group": "Pnma", "cell": {"a": 8.013, "b": 3.758, "c": 6.144}, "sites": [["Cu", "4c", 0.109, 0.25, 0.0014], ["Zn", "4c", 0.3785, 0.25, 0.2088], ["Al", "4c", 0.3715, 0.25, 0.7815]]}}, "values": {"formation_energy_eV_per_atom": -0.082, "energy_above_hull_meV_per_atom": 87, "cohesive_energy_eV_per_atom": 3.07, "band_gap_eV": 0.0, "states_at_fermi_level_per_eV_per_atom": 0.28, "unenhanced_sommerfeld_coefficient_mJ_per_K2_per_mol_of_atoms": 0.66, "density_g_per_cm3": 5.78, "volume_Å3_per_atom": 14.93, "magnetic_order": "none", "dimensions_of_bonding": 3, "is_polar": false, "nearest_neighbours_Å": {"Cu–Zn": 2.47, "Cu–Al": 2.48}, "neighbours": {"Cu": "4 Zn (1 at 2.47, 1 at 2.51 and 2 at 2.55 Å), 4 Al (1 at 2.48, 2 at 2.53 and 1 at 2.54 Å) and 2 Cu at 2.55 Å", "Zn": "4 Cu (1 at 2.47, 1 at 2.51 and 2 at 2.55 Å) and 5 Al (1 at 2.61, 2 at 2.73 and 2 at 2.75 Å)", "Al": "4 Cu (1 at 2.48, 2 at 2.53 and 1 at 2.54 Å) and 5 Zn (1 at 2.61, 2 at 2.73 and 2 at 2.75 Å)"}, "shortest_distances_of_other_pairs_Å": {"Zn–Zn": 3.75, "Al–Al": 3.75}, "lowest_mixture_of_other_formulas": [{"formula": "Cu3ZnAl4", "space_group": "R-3m", "share_of_atoms": 0.667, "formation_energy_eV_per_atom": -0.21, "structure_is_from": "our own calculations"}, {"formula": "Cu17Zn35", "space_group": "P1", "share_of_atoms": 0.206, "formation_energy_eV_per_atom": -0.115, "structure_is_from": "the Materials Project"}, {"formula": "CuZn7", "space_group": "P-6m2", "share_of_atoms": 0.127, "formation_energy_eV_per_atom": -0.048, "structure_is_from": "Alexandria"}], "energy_above_that_mixture_meV_per_atom": 87}, "notes_on_the_results": {"notes": ["No lower state came from starting with parallel spins."]}, "run_times": {"relaxation_and_ground_state": ["The learned potential PET-MAD, first guess at the structure, which DFT may not use (12 atoms): 13 s on 4 vCPUs (AMD EPYC).", "r²SCAN single point, 5 runs (12 atoms): from 7 s (200 k-points, light settings) to 44 s (500 k-points) on 4 vCPUs, summing to 2.2 min.", "r²SCAN relaxation, 2 runs (12 atoms): 13 s (224 k-points, 6 steps) and 30 s (500 k-points, 10 steps) on 16 vCPUs (Intel Xeon).", "r²SCAN single point with band energies (12 atoms, 240 k-points, bands at 212 k-points): 15 s on 16 vCPUs (Intel Xeon).", "Together these used 25 vCPU-minutes."]}}